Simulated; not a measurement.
{"formula": "CuUI6", "space_group": "C2", "property": "orbital make-up of the electronic states", "method": {"name": "r²SCAN+U+rVV10 (U = 3 eV on Cu), with Löwdin's projections of the states", "program": "our DFT code", "known_error": "In our tests on eleven compounds of Cr to Ni, VASP's U, which acts on other orbitals than our DFT code's, gave the d states 1 to 9 points more of the valence edge, in one made the lowest empty state another band's, and moved the d states' centre up by up to 0.4 eV and the anion's p down by up to 0.6 in the five where those were compared, while another choice of orbitals often changes a share by 10 to 60% of itself."}, "notes": ["Our DFT code projects the states on free atoms' orbitals, made orthogonal by Löwdin's method, and our own script averages over energy, so counts and shares are approximate.", "A shell's centre is the mean energy of the middle 80% of its filled states, over all its element's atoms, and its marks are the means around their 10% and 90% points. Its count includes its share of the bonds, so a formally empty shell has one too.", "Energies are from the valence-band top, and states are counted down to −12 eV, or −17 for U 6d and I 5p. A shell may have gaps between its marks, so its centre is a mean and needn't be a level. Weight in a distant band can pull a mark far out, and the centre too.", "The U lowers the filled states of the shell that it acts on and raises the empty ones, so these figures depend on its size.", "In reality the 5f states of U are much changed by spin–orbit coupling and by correlation, which are left out, so their figures are only a rough guide.", "The shares of the highest filled and the lowest empty state are means over any states that are degenerate with them. Those within 0.3 eV can differ, since a flatter band nearby can outweigh that state.", "The rest of the states lies in shells that aren't named, such as most elements' outer s, or in no orbital, as between the atoms. Most metals' empty p shells aren't projected on, so their neighbours' counts and shares take in part of that weight.", "The d shell of U is wide enough to take in part of the neighbours' states, so its weight in the filled states can be too high.", "These states are calculated without spin–orbit coupling, which would split I 5p.", "The remaining notes are on the crystal's structure and ground state.", "A partly filled 5f shell has several states in r²SCAN, and a calculation can end in one that is up to 0.1 eV per atom above the lowest, with another gap and another ranking of the magnetic orders.", "The ground state's moments on uranium are the spins alone, without the orbital moments that spin–orbit coupling brings. The real moments on uranium, and their order, may be quite different, or they may vanish.", "r²SCAN puts the filled 5f levels of uranium too high and the empty ones too low, so the real gap may be much wider than r²SCAN's, as it was by 1.5 to 2 eV in our tests of three dioxides.", "r²SCAN+U+rVV10 can choose the wrong magnetic order, or give one to a crystal that really has none."], "structure": {"cell": {"a": 7.176, "b": 12.891, "c": 6.846, "beta": 99.38}, "sites": [["Cu", "2a", 0, 0, 0], ["U", "2b", 0, 0.0812, 0.5], ["I", "4c", 0.1976, 0.9139, 0.7542], ["I", "4c", 0.2062, 0.2413, 0.739], ["I", "4c", 0.2106, 0.5822, 0.756]], "relaxed_in": "r²SCAN+U+rVV10 (U = 3 eV on Cu)", "starting_structure": "a calculated one, made by putting other elements into a structure from the Materials Project or the Crystallography Open Database and relaxing it with the learned potential PET-OMat"}, "values": {"filled_shells": {"Cu 3d": {"electrons_per_atom": 9.8, "centre_eV": -2.26, "lower_mark_eV": -3.2, "upper_mark_eV": -0.8}, "U 6d": {"electrons_per_atom": 2.7, "centre_eV": null, "lower_mark_eV": null, "upper_mark_eV": -1.4}, "U 5f": {"electrons_per_atom": 2.9, "centre_eV": -0.89, "lower_mark_eV": -1.9, "upper_mark_eV": -0.4}, "I 5p": {"electrons_per_atom": 5.1, "centre_eV": -1.87, "lower_mark_eV": -3.4, "upper_mark_eV": -0.5}}, "shares_within_0.3_eV_of_the_valence_band_top_percent": {"I 5p": 72, "Cu 3d": 21, "U 5f": 5, "U 6d": 1, "the rest": 1}, "shares_within_0.3_eV_of_the_conduction_band_bottom_percent": {"U 5f": 67, "I 5p": 30, "Cu 3d": 1, "the rest": 2}, "shares_of_the_highest_filled_state_percent": {"I 5p": 73, "Cu 3d": 19, "U 5f": 5, "U 6d": 2, "the rest": 1}, "shares_of_the_lowest_empty_state_percent": {"U 5f": 75, "I 5p": 22, "the rest": 2}}, "ground_state": {"method": "r²SCAN+U+rVV10", "program": "our DFT code", "energy_above_hull_meV_per_atom": 0, "magnetic_order": "antiferromagnetic"}, "notes_on_the_results": {"notes": ["Part of U 6d lies far down, among the s bands, which pull its lower mark down to −12.1 eV, and can pull its centre too, which comes out at −3.70 eV, so neither is given as a value."]}, "run_times": {"this_property": ["Our DFT code, r²SCAN+U+rVV10 single point with density of states (16 atoms, 60 k-points, 320-point k-mesh for the density of states, spin-polarised): 6.2 min on 16 vCPUs (Intel Xeon)."]}}